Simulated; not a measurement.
{"formula": "C3H3InO6", "space_group": "P6_3", "property": "point defect", "of": {"defect": "F on O's site", "site": ["O", "6c", 0.0196, 0.5775, 0.7601]}, "method": {"name": "DD-RSH-CAM supercell at one k-point, with the atoms held where r²SCAN+rVV10 left them after a search in PBEsol, and corrected for its size", "program": "VASP 6.6.1, with our DFT code for the band gap and the permittivities, and pydefect 0.10.1 for the correction", "known_error": "Seventeen donors' levels were 0.19 eV from measured ones on average, but the six deeper than 0.1 eV were 0.4 off and the worst 1.7."}, "notes": ["Only the nearest neighbours are listed, so longer bonds may be left out.", "In our tests on nine oxides of Zn, Cd or main-group metals, DD-RSH-CAM's gap was always wider than the measured one, by 0.7 eV on average. So this gap may be too wide, and levels may lie nearer one edge or both than is given.", "The remaining notes are on the crystal's structure and ground state.", "The gap in r²SCAN+rVV10 is typically 20 to 30% too narrow, by our tests."], "caution": "Some of these results are doubtful; see the notes after them.", "values": {"host_band_gap_eV": 9.93, "stable_charges": [1, -1], "further_charges_may_be_stable": true, "transition_levels": [{"charges": "+1/-1", "above_valence_band_eV": 6.02, "below_conduction_band_eV": 3.91}]}, "structure": {"cell": {"a": 12.521, "c": 6.734}, "sites": [["In", "6c", 0.0199, 0.3458, 0], ["H", "6c", -0.0148, 0.1419, 0.6744], ["H", "6c", 0.2039, 0.6971, 0.788], ["H", "6c", 0.2197, 0.5382, 0.268], ["C", "6c", 0.0802, 0.2182, 0.6601], ["C", "6c", 0.1251, 0.6066, 0.8239], ["C", "6c", 0.2243, 0.7639, 0.2827], ["O", "6c", 0.0196, 0.5775, 0.7601], ["O", "6c", 0.0477, 0.8485, 0.5531], ["O", "6c", 0.1124, 0.3187, 0.7478], ["O", "6c", 0.1469, 0.5374, 0.9313], ["O", "6c", 0.1555, 0.6815, 0.4043], ["O", "6c", 0.1736, 0.3647, 0.1812]], "relaxed_in": "r²SCAN+rVV10", "starting_structure": "a measured one from the Crystallography Open Database"}, "ground_state": {"method": "r²SCAN+rVV10", "program": "our DFT code", "energy_above_hull_meV_per_atom": 130, "magnetic_order": "none"}, "notes_on_the_results": {"notes": ["Charges from +1 to −1 were calculated, in a supercell of 156 atoms whose images lie 12.5 Å apart. There, at one mean-value k-point, away from Γ, VASP relaxed 13 defect structures with PBEsol, and then, with r²SCAN+rVV10, the best at each charge that the defect held. A relaxation stops, often at its first step in the second functional, once it is predicted to gain under 4 meV more in the first or 8 meV in the second, and that gain is counted. One that runs out of steps may have up to 50 meV left. The size correction (after Kumagai and Oba) uses a static permittivity of 4.6 to 5.0 by axis. Of three sites it is on the one that is lowest at a charge of +1, by 0.04 and 0.31 eV in PBEsol. Its other charges were started only there, and on another site its levels may differ. Of the six sites that O has, only three were calculated.", "VASP then ran DD-RSH-CAM on three of the defect's structures and on the perfect cell, with the atoms held. Those are the states that were stable in r²SCAN or might become so, and the hybrid hasn't tested any other charge. The valence-band top is the perfect cell's highest level, moved by r²SCAN's step from its k-point to the true top, and the gap of 9.9 eV is DD-RSH-CAM's by our DFT code. DD-RSH-CAM's share of exact exchange falls from 100% at short range to 40% at long range, which is the inverse of the crystal's electronic permittivity, and is half way between at 0.4 Å.", "As the Fermi level rises through the gap, the defect's charge goes from +1 to −1. (+1/−1) lies 6.02 eV above the valence-band top and 3.91 eV below the conduction-band bottom. It takes more than one electron at once, but there the charge 0 lies 0.03 eV higher, so near that a negative U isn't shown.", "Counting from the valence-band top, the study from r²SCAN+rVV10's energies, in HSE06's gap of 6.8 eV, has (+1/0) at 3.82 eV; (0/−1) at 3.91 eV. That puts (+1/0) 2.98 eV and (0/−1) 2.90 eV below HSE06's conduction-band bottom.", "At a charge of +1, it has 1 C at 1.35 Å, where O had 1 C at 1.26 Å, and lies 0.7 Å off the site. At a charge of −1, it has 1 C at 1.48 Å, where O had 1 C at 1.26 Å, and lies 1.6 Å off the site, and one O atom has moved 0.8 Å towards the defect's site.", "At a charge of +1, DD-RSH-CAM leaves a force of 1.7 eV/Å, net of any in the perfect cell, on an atom, so that state might gain up to some tenths of an eV by relaxing.", "At a charge of −1 at least one starting structure didn't settle, or rearranged the whole cell, and is left out."]}, "run_times": {"this_property": ["Our DFT code, r²SCAN DFPT permittivity and Born charges with their ground state (78 atoms, 16 k-points, further k-points of its own for the field's response): 44 s on 16 vCPUs (Intel Xeon).", "Our DFT code, RPA@r²SCAN dielectric matrix at one q-point with its ground state (78 atoms, 2 k-points, 3,814 empty bands, 100 eV screening cutoff): 13 min on 16 vCPUs (Intel Xeon).", "Our DFT code, DD-RSH-CAM single point (78 atoms, 12 k-points): 4.2 min on 32 vCPUs (Intel Xeon).", "Our DFT code, r²SCAN single point, 2 runs (78 atoms): 17 s (16 k-points) and 25 s (54 k-points) on 16 vCPUs.", "Our DFT code, r²SCAN single point with band energies, 3 runs (78 atoms): from 13 s (16 k-points, bands at 3 k-points) to 29 s (16 k-points, bands at 28 k-points) on 16 vCPUs (AMD EPYC), summing to 61 s.", "Our DFT code, HSE06 single point (78 atoms, 12 k-points): 3.9 min on 32 vCPUs (Intel Xeon).", "Our DFT code, r²SCAN DFPT Γ-point phonons, permittivity and Born charges with their ground state (78 atoms, 16 k-points, further k-points of its own for the field's response): 7.1 min on 16 vCPUs (AMD EPYC).", "pydefect, finite-size charge corrections, 15 runs: 2 to 4 s each on 4 vCPUs, summing to 41 s.", "Its runs, timed or not, include those on the perfect crystal, and the semilocal search for the defect's structures."]}}